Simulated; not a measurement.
{"formula": "CsLi2OsBr8", "space_group": "P-1", "property": "band gap", "method": {"name": "HSE06, without phonons or spin–orbit coupling", "program": "dft", "known_error": "In our one test on a magnet of a 4d or 5d metal HSE06's gap was about 2 eV wider than the measured one, and in 44 magnetic insulators of 3d metals it missed by 0.7 eV on average."}, "notes": ["Whether the gap is direct is judged in the zone of the magnetic cell, which is twice as large as the crystal's primitive cell and folds its bands.", "Spin–orbit coupling, which is left out, may change this gap.", "The remaining notes are on the crystal's structure and ground state.", "The magnetic orders were compared without spin–orbit coupling, which is strong on Os, and can change which is lowest.", "r²SCAN+rVV10 can choose the wrong magnetic order, or give one to a crystal that really has none."], "structure": {"cell": {"a": 6.558, "b": 6.784, "c": 8.286, "alpha": 74.59, "beta": 85.22, "gamma": 83.88}, "sites": [["Cs", "1a", 0, 0, 0], ["Li", "2i", 0.4659, 0.4697, 0.8319], ["Os", "1g", 0, 0.5, 0.5], ["Br", "2i", 0.0719, 0.5416, 0.7788], ["Br", "2i", 0.2135, 0.1751, 0.5504], ["Br", "2i", 0.2999, 0.6939, 0.3732], ["Br", "2i", 0.4718, 0.2131, 0.1059]], "relaxed_in": "r²SCAN+rVV10", "starting_structure": "a calculated one from the Alexandria database"}, "values": {"band_gap_eV": 1.31, "gap_type": "direct", "least_direct_gap_eV": 1.31, "band_gap_with_spin_orbit_eV": null}, "ground_state": {"method": "r²SCAN+rVV10", "program": "dft", "energy_above_hull_meV_per_atom": 49, "band_gap_eV": 0.7, "band_gap_with_spin_orbit_eV": 0.5, "magnetic_order": "antiferromagnetic"}, "notes_on_the_results": {"notes": ["HSE06 with spin–orbit coupling isn't set up here for magnets. The change that the coupling makes in r²SCAN+rVV10 would leave a gap of 1.11 eV, but what it does to this partly filled shell there needn't hold in HSE06."]}, "run_times": {"this_property": ["HSE06 single point with band energies (24 atoms, 12 k-points, bands at 9 k-points, spin-polarised): 1.8 min on 32 vCPUs (Intel Xeon)."]}}